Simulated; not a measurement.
{"formula": "Ba8CaAu4", "space_group": "C2/m", "property": "plasma frequency and Fermi velocity", "method": {"name": "r²SCAN", "program": "The DFT code and BoltzTraP2 26.3.1", "known_error": "In our tests on 28 metals, its plasma frequencies missed the measured ones by 13% in the median and were mostly too high, most of all in the magnets Fe and FeSn, at 1.7 and 2.6 times the measured."}, "notes": ["BoltzTraP2 interpolated the bands from 1789 irreducible k-points. The sums over the Fermi surface are at 300 K, without spin–orbit coupling. The plasma frequency is Drude's, unscreened. All electrons are taken to have one mean free path λ, which isn't calculated. Correlations that make electrons heavier are left out.", "These are the figures of the magnetic order that is given, and can change much with that order."], "caution": "The crystal's structure or ground state is in some doubt; see the notes after the results.", "values": {"plasma_frequency_eV": 1.64, "rms_fermi_velocity_1e5_m_per_s": 2.41, "resistivity_times_mean_free_path_1e-16_ohm_m2": 47.9, "lowest_plasma_frequency_eV": 1.48, "highest_plasma_frequency_eV": 1.86, "resistivity_times_mean_free_path_along_best_axis_1e-16_ohm_m2": 39.1, "resistivity_times_mean_free_path_along_worst_axis_1e-16_ohm_m2": 55.9, "spin_polarisation_of_current_percent": -7}, "structure": {"cell": {"a": 22.746, "b": 4.728, "c": 15.595, "beta": 130.4}, "sites": [["Ba", "4i", 0.0412, 0, 0.7456], ["Ba", "4i", 0.2987, 0, 0.9304], ["Ba", "4i", 0.3361, 0, 0.6648], ["Ba", "4i", 0.3692, 0, 0.4098], ["Ca", "2a", 0, 0, 0], ["Au", "4i", 0.1462, 0, 0.4623], ["Au", "4i", 0.3317, 0, 0.1685]], "relaxed_in": "r²SCAN", "starting_structure": "a calculated one from the Alexandria database"}, "ground_state": {"method": "r²SCAN", "program": "dft", "energy_above_hull_meV_per_atom": 41, "magnetic_order": "ferromagnetic", "kind_of_order_is_decided_in_this_method": false}, "notes_on_the_results": {"notes": ["The plasma frequency is 1.86 eV along c, 1.56 normal to the bc plane and 1.48 along b, with a root mean square of 1.64.", "The resistivity times λ is 39.1 × 10⁻¹⁶ Ω m² along c, 52.1 normal to the bc plane and 55.9 along b, with a harmonic mean of 47.9.", "The mean plasma frequency is 1.12 eV for the majority spin and 1.20 eV for the minority spin, which add in squares. In these sums the two spins have 0.46 and 0.41 states per eV and atom, with root-mean-square velocities of 2.25 and 2.58 × 10⁵ m/s. With one relaxation time, the current's spin polarisation is 7%, in favour of the minority spin.", "The remaining notes are on the crystal's structure and ground state.", "The magnetic order is undecided, since no order with opposed spins was tried. DFT often gives a metal weak moments that the real one lacks, so this one's may not be real."]}, "run_times": {"this_property": ["r²SCAN single point with band energies, 13 runs (13 atoms, 180 k-points, spin-polarised): from 88 s (bands at 36 k-points) to 4.6 min (bands at 320 k-points) on 16 vCPUs, summing to 41 min.", "BoltzTraP2, band interpolation and Boltzmann transport, 5 runs (13 atoms): from 3 s (16 bands, 36 irreducible k-points) to 16 s (18 bands, 1,789 irreducible k-points) on 4 vCPUs, summing to 30 s.", "Together these used 11 vCPU-hours."]}}